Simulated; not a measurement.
{"formula": "Ir2Al8Ge", "space_group": "C2/m", "property": "plasma frequency and Fermi velocity", "method": {"name": "r²SCAN", "program": "The DFT code and BoltzTraP2 26.3.1", "known_error": "In our tests on 28 metals, its plasma frequencies missed the measured ones by 13% in the median and were mostly too high, most of all in the magnets Fe and FeSn, at 1.7 and 2.6 times the measured."}, "notes": ["BoltzTraP2 interpolated the bands from 1078 irreducible k-points. The sums over the Fermi surface are at 300 K, without spin–orbit coupling. The plasma frequency is Drude's, unscreened. All electrons are taken to have one mean free path λ, which isn't calculated. Correlations that make electrons heavier are left out."], "values": {"plasma_frequency_eV": 4.15, "rms_fermi_velocity_1e5_m_per_s": 6.72, "resistivity_times_mean_free_path_1e-16_ohm_m2": 20.8, "lowest_plasma_frequency_eV": 3.76, "highest_plasma_frequency_eV": 4.7, "resistivity_times_mean_free_path_along_best_axis_1e-16_ohm_m2": 17.9, "resistivity_times_mean_free_path_along_worst_axis_1e-16_ohm_m2": 23.0}, "structure": {"cell": {"a": 6.921, "b": 14.267, "c": 4.696, "beta": 132.55}, "sites": [["Ir", "4g", 0, 0.3431, 0], ["Al", "4h", 0, 0.1027, 0.5], ["Al", "4i", 0.4462, 0, 0.6971], ["Al", "8j", 0.2473, 0.3139, 0.7501], ["Ge", "2a", 0, 0, 0]], "relaxed_in": "r²SCAN", "starting_structure": "a calculated one from the Alexandria database"}, "ground_state": {"method": "r²SCAN", "program": "dft", "energy_above_hull_meV_per_atom": 72, "magnetic_order": "none"}, "notes_on_the_results": {"notes": ["The plasma frequency is 4.70 eV at 2° from the normal to the bc plane, 3.93 at 2° from c and 3.76 along b, with a root mean square of 4.15. On their own k-mesh, these sums have 0.23 states per eV and atom at the Fermi level.", "The resistivity times λ is 17.9 × 10⁻¹⁶ Ω m² at 6° from the normal to the bc plane, 22.4 along b and 23.0 at 6° from c, with a harmonic mean of 20.8."]}, "run_times": {"this_property": ["r²SCAN single point with band energies, 5 runs (11 atoms, 288 k-points): from 7 s (bands at 320 k-points) to 15 s (bands at 1,078 k-points) on 16 vCPUs (AMD EPYC), summing to 53 s.", "BoltzTraP2, band interpolation and Boltzmann transport, 3 runs (11 atoms, 4 bands): from 7 s (154 irreducible k-points) to 15 s (1,078 irreducible k-points) on 4 vCPUs (Intel Xeon), summing to 31 s.", "Together these used 16 vCPU-minutes."]}}